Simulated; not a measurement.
{"fragment": "CH3CH(CH3)NCHCHNC(CH3)CH3", "formula": "C8H15N2", "face": "NiSi(010)", "about": "Part of a network of reactions for the thermal atomic layer deposition of NiSi on itself. The slab was cut from the crystal at rev-vdW-DF2's lattice (a = 5.156, b = 3.364, c = 5.600 Å), and is 6.7 Å thick, with its lowest 40% of atoms held and Ni and Si outermost. In rev-vdW-DF2 its surface energy is 16% above that of the lowest face that was tried, (111), at chemical potentials midway between those of the film's equilibria with its two neighbouring solids. In rev-vdW-DF2's tests of this slab with Cl, CO and an adatom, a finer k-mesh than the energies' moved an energy of adsorption by up to 0.01 eV (0.9%), a wider cell (where the site was the same) by 0.05 eV (3.9%), and more held layers by 0.03 eV (2.3%), where the percentages are of those energies' mean size. Large adsorbates in the wide cell also shift the top atoms sideways, by up to 0.5 Å, which those tests don't cover. ", "method": "Plane-wave PAW DFT. rev-vdW-DF2 made the structures and vibrations, from starts that learned potentials proposed, and r²SCAN+rVV10, optB88-vdW and RPBE are single points on those structures. optB88-vdW is close kin to rev-vdW-DF2, so their agreement shows little, and RPBE has no dispersion, so it binds large fragments too weakly. A star marks what is adsorbed. Each fragment is alone in its cell on a clean face, where a film that grows is crowded and rough. Energies are electronic, with no zero-point energy unless they say so. The slab is Ni60Si60, with its lowest 48 atoms held, in a cell of 1.73 nm² by 25 Å, with a dipole correction. Its k-mesh is 2×2 shifted for structures and 3×3 shifted for energies, which are extrapolated from a Gaussian smearing of 0.2 eV. Each energy had a search for lower electronic states. rev-vdW-DF2's also tested for a magnet, and the other methods have spin only where it found one. Free molecules and solids were relaxed in rev-vdW-DF2 too, in cells and meshes of their own, and each method has one cutoff for them and the slab. Atoms count as bonded within 1.22 times the sum of their covalent radii plus 0.1 Å, and hollows of different stacking aren't told apart. Wavenumbers are with the slab held still, so by the reduced mass the stretch of a bond to one of its atoms is too low, by up to about half where that atom is much the lighter.", "search": "The learned potential PET-MAD relaxed 112 starts, which were made by docking it at random sites. It then tried 96 changes to the lowest. Another learned potential relaxed 144 more starts. DFT relaxed 4 of the proposed structures.", "known_errors": ["Against 9 binding energies of H, O and small molecules on Ru, Rh and Ir, derived from measurements, the mean absolute error was 0.33 eV (29% of the mean size) in rev-vdW-DF2, 0.49 (43%) in r²SCAN+rVV10, 0.33 (29%) in optB88-vdW and 0.29 (25%) in RPBE. In rev-vdW-DF2, all of them were too strong. RPBE's error is mostly that of NH₃ and two alkanes, which it binds too weakly or not at all. In rev-vdW-DF2, 7 differences between them of over 0.2 eV (0.61 on average) were 25% off, and 100% had the right sign. So rev-vdW-DF2 missed our pass mark (0.2 eV and 25%, with differences under 50% off and 85% right in sign). Trends between faces are barely tested. No measured case had a halogen, a precursor or a large ligand, or was on Mo or a compound.", "A random 75 early fragments were searched again, about three times as hard and from another seed. In rev-vdW-DF2 that found a state over 0.1 eV lower (3% of a mean formation energy) in 6 of them, by at most 0.8 eV. The larger ones among them had had about 50 to 65 starts on PET-MAD, where later ones have 112."], "first_starts_that_became_something_else_on_PET-MAD": {"cyclo[C(CH3)2N(CH(CH3)2)CHCHN]*": 1, "CH3C(CH3)NCHCHNC(CH3)CH3* + H*": 1, "CH3CH(CH3)NCCHNC(CH3)CH3* + H*": 1}, "formation_energy_eV": {"reaction": "8 CH4(g) + 2 NH3(g) → CH3CH(CH3)NCHCHNC(CH3)CH3* + 11.5 H2(g)", "rev-vdW-DF2": 5.29, "r²SCAN+rVV10": 5.92, "optB88-vdW": 5.17, "RPBE": 8.96, "range": "3.79 eV, 60% of their mean size (0.75 eV without RPBE)", "signs": "agree"}, "in_rev-vdW-DF2": {"bonded": "C to 1 Si; N to 1 Si (×2); C to 1 Ni and 1 Si", "bonds_to_the_slab_Å": {"C5–Si(s)": [1.98], "N10–Si(s)": [1.89], "C13–Ni(s)": [2.17], "C13–Si(s)": [2.35], "N15–Si(s)": [1.73]}, "own_bonds_Å": {"C1–C5": 1.54, "C5–C6": 1.52, "C5–N10": 1.5, "N10–C11": 1.35, "C11–C13": 1.4, "C13–N15": 1.44, "N15–C16": 1.47, "C16–C18": 1.53, "C16–C22": 1.53}, "bader_charge_e": -1.94, "bader_charges_e": {"C1": 0.01, "C5": -0.27, "C6": 0.02, "N10": -1.36, "C11": 0.41, "C13": 0.19, "N15": -1.44, "C16": 0.36, "C18": 0.02, "C22": 0.01}, "work_function_eV": {"clean": 5.02, "with_it": 4.29}, "d_band_centre_of_the_bonded_atoms_when_clean_eV": -1.77, "largest_move_of_a_slab_atom_Å": 0.24, "poses_and_their_eV_above_it_on_the_structures_mesh": [["C to 1 Si; N to 1 Si (×2); C to 1 Ni and 1 Si", 0.0], ["C to 1 Si; N to 1 Si (×2)", 0.04], ["C to 1 Si; N to 1 Si (×2)", 0.18]], "structure_Å": "C1 0.00 0.00 2.89; H2 0.88 -0.60 2.61; H3 -0.83 -0.71 3.01; H4 0.18 0.49 3.86; C5 -0.42 1.02 1.82; C6 -1.75 1.60 2.29; H7 -1.61 2.05 3.29; H8 -2.14 2.43 1.65; H9 -2.54 0.84 2.34; N10 0.54 2.17 1.64; C11 1.81 1.91 2.02; H12 2.00 0.98 2.54; C13 2.89 2.80 1.95; H14 3.77 2.55 2.55; N15 2.66 4.17 1.58; C16 2.53 5.21 2.60; H17 2.18 6.11 2.05; C18 1.45 4.85 3.62; H19 1.71 3.93 4.17; H20 0.48 4.69 3.13; H21 1.34 5.66 4.35; C22 3.87 5.53 3.26; H23 3.76 6.37 3.97; H24 4.62 5.82 2.50; H25 4.26 4.66 3.82; Si(s) -0.28 0.13 0.06; Si(s) 0.09 3.28 0.17; Si(s) 3.30 4.01 -0.02; Ni(s) 3.26 1.69 0.12"}, "run_times": ["a search for a fragment's poses with the learned potential PET-MAD (145 atoms): 1,385 s on 16 vCPUs (Intel Xeon).", "relaxations with a learned potential, and not DFT (145 atoms): 44 s on one shared H100.", "rev-vdW-DF2 relaxation of a slab, 5 runs (120 to 145 atoms): 128 to 926 s each on 16 vCPUs (AMD EPYC, Intel Xeon).", "rev-vdW-DF2 single point on a slab, with a search for lower electronic states, 3 runs (120 to 145 atoms): 95 to 746 s each on 16 vCPUs (AMD EPYC, Intel Xeon).", "r²SCAN+rVV10 single point on a slab, with a search for lower electronic states, 2 runs (120 to 145 atoms): 360 to 472 s each on 16 vCPUs (AMD EPYC, Intel Xeon).", "optB88-vdW single point on a slab, with a search for lower electronic states, 2 runs (120 to 145 atoms): 124 to 292 s each on 16 vCPUs (AMD EPYC, Intel Xeon).", "RPBE single point on a slab, with a search for lower electronic states, 2 runs (120 to 145 atoms): 119 to 251 s each on 16 vCPUs (Intel Xeon).", "a run of the DFT code that needed more memory (145 atoms): 1,309 s on 16 vCPUs (Intel Xeon).", "rev-vdW-DF2 single point on a slab, with a search for lower electronic states (145 atoms): 265 s on 32 vCPUs (AMD EPYC).", "rev-vdW-DF2 force constants of an adsorbate by finite differences in the DFT code, 5 runs (145 atoms): 817 to 1,965 s each on 16 vCPUs (AMD EPYC, Intel Xeon)."]}